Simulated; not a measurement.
{"formula": "LaCo2Zn3", "space_group": "Pmma", "property": "electric field gradients and quadrupole couplings", "method": {"name": "r²SCAN", "program": "dft", "known_error": "In our tests on 74 crystals, none a known magnet or with a U, 83 quadrupole couplings lay typically 10% from the measured ones, but small ones can be far off, and in four salts with nearly degenerate d orbitals Fe's Mössbauer splittings were mostly 1.6 to 3 times too large."}, "notes": ["The gradients are for atoms at rest. Vzz is the tensor's principal value of largest size. A coupling is the size of eQVzz/h, for the isotope's tabulated quadrupole moment Q (Stone, IAEA, INDC(NDS)-0833, 2021). A site's number counts its element's sites in the structure's order.", "The gradients are those of the magnetic state, whose order, uneven filling of the orbitals or slight distortion can give a site a gradient or an asymmetry that the structure's symmetry forbids. Where it makes a site's atoms differ, the largest is given. An NQR line leaves out the hyperfine field of that order, which would split it.", "The remaining notes are on the crystal's structure and ground state.", "r²SCAN puts the magnetic metals Cr, Fe and Co too low in energy beside many of their compounds, so one that has been made can seem unstable, most of all where that element is among its competing phases.", "r²SCAN can give a metal moments that are too large, or that the real one lacks, and can choose the wrong order."], "caution": "Some of these results are doubtful; see the notes after them.", "structure": {"cell": {"a": 8.879, "b": 4.173, "c": 5.365}, "sites": [["La", "2e", 0.25, 0, 0.2494], ["Co", "4i", 0.0997, 0, 0.7602], ["Zn", "2b", 0, 0.5, 0], ["Zn", "2d", 0, 0.5, 0.5], ["Zn", "2f", 0.25, 0.5, 0.7461]], "relaxed_in": "r²SCAN", "starting_structure": "a calculated one from the Alexandria database"}, "values": {"sites": {"La": {"Vzz_1e21_V_per_m2": 12.8, "asymmetry": 0.13, "isotope": "139La", "quadrupole_coupling_size_MHz": 63.6, "highest_NQR_line_MHz": 13.6}, "Co": {"Vzz_1e21_V_per_m2": -3.36, "asymmetry": 0.33, "Vzz_axis": "along b", "isotope": "59Co", "quadrupole_coupling_size_MHz": 34.1, "highest_NQR_line_MHz": 7.23}, "Zn1": {"Vzz_1e21_V_per_m2": 5.45, "asymmetry": 0.74, "isotope": "67Zn", "quadrupole_coupling_size_MHz": 16.1, "highest_NQR_line_MHz": 4.44}, "Zn2": {"Vzz_1e21_V_per_m2": 5.2, "asymmetry": 0.74, "isotope": "67Zn", "quadrupole_coupling_size_MHz": 15.3, "highest_NQR_line_MHz": 4.23}, "Zn3": {"Vzz_1e21_V_per_m2": -6.15, "asymmetry": 0.53, "isotope": "67Zn", "quadrupole_coupling_size_MHz": 18.1, "highest_NQR_line_MHz": 5.18}}}, "ground_state": {"method": "r²SCAN", "program": "dft", "energy_above_hull_meV_per_atom": 134, "magnetic_order": "antiferromagnetic"}, "notes_on_the_results": {"notes": ["By Löwdin's projections, Co's d orbitals hold 7.89 electrons, and dxy + dx²−y² − (dxz + dyz)/2 − dz² is −0.09, with z along the axis of Vzz. These counts move charge from anions to cations, so they compare only between sites with like neighbours, and to about 0.03 electron. A positive imbalance makes Vzz more positive, but uneven p orbitals, which aren't counted, often outweigh it.", "At La, Zn1, Zn2 and Zn3, a coarser mesh of k-points may change the gradient by up to a quarter, or by 0.04 × 10²¹ V/m² where it is small.", "The remaining notes are on the crystal's structure and ground state.", "The crystal's relaxation began in space group P6/mmm with 6 atoms in the primitive cell, and didn't keep that symmetry."]}, "run_times": {"this_property": ["r²SCAN single point with electric field gradients, 2 runs (24 atoms, spin-polarised): 1.7 min (480 k-points) and 1.7 min (240 k-points) on 16 vCPUs (AMD EPYC).", "r²SCAN single point (24 atoms, 432 k-points, spin-polarised): 3.4 min on 16 vCPUs (AMD EPYC).", "Together these used 1.8 vCPU-hours."]}}